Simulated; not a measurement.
{"material": "amorphous SiO₂/largely crystalline HfO₂ with an oxide layer of 50% Dy and 50% Nd", "family": "dipole layers between amorphous silica and largely crystalline hafnia", "design": {"dopant": "Dy", "codopant": "Nd", "share": 50}, "added_cations_1e14_per_cm2": {"Dy": 3.63, "Nd": 3.63}, "method": "Learned potentials made this structure. NEP89 quenched the two films, and PET-MAD relaxed them, and then, with every mass set to 25 u, melted the middle of the stack at 5000 K, held it at 3200 K for 4.5 ps, cooled it to 1400 K in 9 ps and then to 100 K, and relaxed it. r²SCAN in our DFT code at 500 eV (PAW, Γ point, dipole correction) then relaxed it for up to 12 steps, towards 0.12 eV/Å. Atoms tagged 0 stayed where the potentials put them, and those tagged 2 moved as one body. The undoped stacks' and crystalline oxides' values were calculated beforehand in our DFT code, with the same PAW files. A threshold shift is the vacuum step of a blank, which is the same stack with a layer of HfO₂, less this stack's. The learned potential is poor for open 4f shells, so it melted Y in place of Dy, and only the DFT relaxation tells the two apart. There Dy is trivalent, with its 4f electrons held in the core, so their levels are left out of the gap. The learned potential is poor for open 4f shells, so it melted La in place of Nd, and only the DFT relaxation tells the two apart. There Nd is trivalent, with its 4f electrons held in the core, so their levels are left out of the gap.", "check_against_measurements": "This method missed its check: for six elements, differences between mean shifts were 0.32 V off, where 0.25 was allowed and predicting no change gives 0.44. That supports a large change's direction, and not its size. The other quantities are unchecked. Measured with Dy alone, in other stacks: about −0.25 V from a 1 nm cap, of which an unknown share reached the interface (Van Elshocht et al., Journal of Vacuum Science and Technology B 27, 209, 2009). No measured shift was compared for Nd.", "limits": "There is no silicon channel, gate metal or fixed charge, and the layer was put at the interface by hand. The potentials have no explicit long-range electrostatics. PET-MAD's energies favour large dipoles more than r²SCAN's do, so it probably exaggerates differences between layers. The slab's free faces can set its gap. The melt's height is fixed by an assumed volume for each oxide, which the added thickness mostly repeats.", "note": "This is one small glass. Its step scatters from glass to glass by 0.6 to 1.2 V, depending on the layer, so only the mean of many is a prediction. A state's shares are as our DFT code divides it among the atoms, and another division would give other shares.", "caution": "Some of these results are doubtful; see the notes after them.", "zero_of_the_shifts": "The blank only adds HfO₂ to HfO₂, which should shift nothing, yet its vacuum step lies 0.26 ± 0.05 V from that of the stack with no layer, for an unknown cause. So the zero of these shifts is unsure by about that much, and those from the blank were mostly more negative than the measured ones.", "threshold_shift_of_all_cells_V": {"mean": -0.592, "standard_error": 0.069, "cells": 128, "mean_from_the_stack_with_no_layer": -0.327}, "r2SCAN": {"vacuum_step_hafnia_less_silica_eV": -1.025, "slab_gap_eV": 4.059, "highest_filled_state_shares": {"O": 0.94, "Si": 0.01, "Hf": 0.01, "Dy": 0.02, "Nd": 0.03}, "lowest_empty_state_shares": {"O": 0.4, "Si": 0.0, "Hf": 0.6, "Dy": 0.0, "Nd": 0.0}, "threshold_shift_V": -0.583, "largest_force_left_eV_per_angstrom": 0.389, "dopants": {"Dy": {"effective_coordination_number": 5.43, "oxygen_bond_angstrom": 2.273, "share_of_its_oxygens_on_Si": 0.38, "share_of_its_oxygens_on_Hf": 0.62}, "Nd": {"effective_coordination_number": 5.7, "oxygen_bond_angstrom": 2.408, "share_of_its_oxygens_on_Si": 0.47, "share_of_its_oxygens_on_Hf": 0.41}}, "Si_O_Si_bridges": 41, "oxygens_on_one_Si": 14, "O_O_bonds": 0}, "structure_from_the_learned_potentials": {"cell_angstrom": [10.5, 10.5, 29.0], "elements": "O O O Si O Si O Si O O O Si Si O Si O Si O O Si O O O Si Si O O O Si Si O Si O Si O Si O Si O Si O O Si O Si O O O O Si O O O O O O O O O O Si O Si O Si O O O O O Si O Hf Hf O Hf O O O O O O Hf O Hf Hf O Hf O Hf O O O O O Hf Hf Hf O O Hf O Hf O O O O Hf Hf O O O Hf O O O Hf O O Hf O O O Hf O O O O O O Hf O Hf O O O Hf O O Hf O O Hf O O Dy O Dy O O Nd O O Nd Dy O Dy O O O O Nd Nd O", "tags": "11101001101000111110100100000011100101010110010010110101001111001000111022211212212212111122111211121212112121212212112221222121211121221212122111111111111111111111", "positions_angstrom": [[2.785, 5.748, 9.776], [0.472, 2.834, 11.192], [4.29, 0.263, 9.552], [3.048, 6.274, 8.293], [6.073, 6.343, 10.013], [3.704, 4.766, 5.827], [3.866, 1.414, 7.338], [3.158, 10.214, 10.627], [3.631, 2.992, 14.13], [5.513, 8.206, 5.213], [5.861, 6.166, 14.052], [8.765, 9.824, 6.146], [5.03, 0.634, 8.155], [2.208, 0.648, 5.389], [8.312, 8.712, 16.542], [3.954, 9.546, 11.826], [5.745, 7.454, 8.828], [7.854, 9.961, 11.162], [8.509, 1.573, 9.681], [8.962, 6.721, 6.337], [2.447, 3.222, 9.675], [8.94, 5.704, 7.616], [10.147, 10.12, 5.301], [3.18, 4.39, 10.596], [7.987, 1.631, 8.132], [7.657, 6.452, 5.366], [0.04, 3.918, 8.774], [5.44, 9.821, 7.263], [5.764, 9.775, 5.656], [8.961, 4.293, 8.413], [5.836, 10.363, 14.797], [8.244, 8.773, 10.077], [0.652, 1.241, 9.095], [3.611, 1.467, 5.738], [2.461, 5.691, 5.224], [3.235, 6.351, 16.534], [8.666, 0.412, 7.335], [7.933, 3.599, 12.878], [1.766, 6.825, 7.471], [0.64, 10.08, 8.948], [6.324, 6.992, 7.41], [8.099, 4.62, 9.704], [0.853, 1.453, 12.002], [6.371, 1.542, 8.205], [6.106, 6.777, 5.805], [8.455, 10.207, 15.949], [8.414, 3.063, 7.483], [5.112, 5.533, 5.402], [2.303, 0.928, 11.45], [1.471, 6.856, 5.862], [6.818, 8.667, 9.24], [9.405, 3.612, 13.504], [4.819, 0.511, 5.061], [2.595, 4.747, 12.094], [8.879, 8.308, 6.742], [5.518, 4.209, 16.414], [3.632, 4.993, 7.448], [3.628, 3.132, 5.415], [4.688, 4.01, 10.975], [6.83, 3.68, 14.078], [8.5, 0.968, 11.19], [7.304, 7.628, 15.821], [1.202, 9.896, 5.808], [1.726, 8.403, 5.328], [7.512, 5.828, 10.615], [1.096, 9.805, 7.412], [4.09, 7.516, 8.491], [7.354, 10.024, 5.329], [7.491, 4.974, 12.016], [9.987, 0.59, 11.795], [0.897, 2.794, 9.591], [10.402, 6.494, 5.595], [4.101, 9.375, 23.505], [9.358, 9.37, 23.517], [5.247, 0.622, 23.939], [3.29, 9.408, 19.875], [0.987, 5.872, 18.444], [0.321, 2.37, 22.121], [0.955, 0.255, 16.446], [5.573, 5.874, 22.12], [5.244, 4.124, 23.934], [3.493, 5.326, 17.825], [4.097, 5.871, 23.504], [8.103, 2.37, 21.934], [2.753, 9.679, 16.438], [1.438, 0.622, 22.403], [6.838, 4.102, 20.282], [0.533, 7.832, 18.431], [2.199, 7.576, 16.858], [8.062, 5.863, 19.846], [0.324, 9.372, 22.122], [8.099, 5.873, 21.934], [4.21, 0.611, 19.986], [9.588, 1.972, 18.265], [6.959, 2.614, 18.185], [1.433, 7.62, 22.399], [5.544, 4.074, 18.493], [3.131, 2.382, 19.808], [6.845, 7.698, 20.231], [2.807, 0.626, 23.878], [0.692, 0.765, 18.448], [0.0, 7.616, 23.932], [2.642, 5.707, 19.758], [5.243, 7.622, 23.936], [4.206, 7.542, 19.58], [7.427, 0.586, 20.16], [8.062, 0.622, 23.896], [5.639, 7.721, 18.242], [4.098, 2.371, 23.507], [4.516, 9.429, 17.732], [2.846, 5.868, 21.916], [1.827, 2.461, 18.219], [1.435, 4.12, 22.4], [2.852, 9.383, 21.917], [1.669, 4.065, 20.341], [5.578, 9.375, 22.126], [8.172, 2.493, 19.703], [4.386, 2.478, 18.098], [2.804, 4.123, 23.873], [9.355, 2.367, 23.517], [0.318, 5.869, 22.117], [1.635, 0.739, 20.279], [8.058, 7.622, 23.89], [6.689, 4.122, 22.416], [0.0, 4.119, 23.935], [1.058, 1.696, 13.571], [2.851, 2.37, 21.916], [2.848, 5.412, 15.284], [2.804, 7.624, 23.868], [1.933, 9.498, 18.404], [8.251, 9.248, 19.856], [9.973, 9.753, 19.093], [9.353, 5.868, 23.516], [9.236, 4.303, 19.522], [8.057, 4.121, 23.89], [8.107, 9.38, 21.934], [6.957, 5.261, 15.61], [0.005, 0.619, 23.937], [1.699, 7.632, 20.258], [6.693, 0.623, 22.42], [7.323, 9.027, 17.965], [5.578, 2.372, 22.126], [6.688, 7.623, 22.417], [3.642, 0.951, 16.041], [8.419, 7.228, 10.678], [5.427, 8.222, 14.571], [1.881, 9.514, 9.853], [10.408, 4.128, 17.656], [7.77, 2.111, 12.112], [4.17, 4.215, 19.994], [9.851, 1.52, 15.24], [4.736, 7.074, 16.462], [9.706, 8.011, 16.919], [1.163, 4.248, 13.739], [3.171, 3.156, 16.314], [9.701, 9.315, 9.406], [4.766, 4.519, 13.101], [3.368, 9.052, 14.693], [0.877, 3.26, 15.837], [8.705, 4.654, 16.302], [9.353, 7.354, 19.605], [5.901, 0.756, 16.984], [3.994, 0.693, 13.624], [6.687, 5.91, 18.244]]}, "structure_after_r2SCAN": {"cell_angstrom": [10.5, 10.5, 29.0], "elements": "O O O Si O Si O Si O O O Si Si O Si O Si O O Si O O O Si Si O O O Si Si O Si O Si O Si O Si O Si O O Si O Si O O O O Si O O O O O O O O O O Si O Si O Si O O O O O Si O Hf Hf O Hf O O O O O O Hf O Hf Hf O Hf O Hf O O O O O Hf Hf Hf O O Hf O Hf O O O O Hf Hf O O O Hf O O O Hf O O Hf O O O Hf O O O O O O Hf O Hf O O O Hf O O Hf O O Hf O O Dy O Dy O O Nd O O Nd Dy O Dy O O O O Nd Nd O", "tags": "11101001101000111110100100000011100101010110010010110101001111001000111022211212212212111122111211121212112121212212112221222121211121221212122111111111111111111111", "positions_angstrom": [[2.753, 5.763, 9.755], [0.358, 2.832, 11.168], [4.277, 0.255, 9.574], [3.048, 6.274, 8.293], [6.033, 6.33, 9.972], [3.704, 4.766, 5.827], [3.866, 1.414, 7.338], [3.136, 10.229, 10.669], [3.019, 3.348, 14.142], [5.513, 8.206, 5.213], [5.421, 6.524, 13.949], [8.765, 9.824, 6.146], [5.03, 0.634, 8.155], [2.208, 0.648, 5.389], [7.616, 9.246, 16.38], [3.917, 9.583, 11.921], [5.734, 7.453, 8.814], [7.789, 9.946, 11.102], [8.52, 1.57, 9.661], [8.962, 6.721, 6.337], [2.399, 3.218, 9.714], [8.94, 5.704, 7.616], [10.147, 10.12, 5.301], [3.05, 4.429, 10.642], [7.987, 1.631, 8.132], [7.657, 6.452, 5.366], [0.04, 3.918, 8.774], [5.44, 9.821, 7.263], [5.764, 9.775, 5.656], [8.961, 4.293, 8.413], [5.18, 10.618, 14.748], [8.232, 8.757, 10.051], [0.646, 1.222, 9.106], [3.611, 1.467, 5.738], [2.461, 5.691, 5.224], [2.573, 6.738, 16.33], [8.666, 0.412, 7.335], [7.534, 3.574, 12.798], [1.766, 6.825, 7.471], [0.643, 10.063, 8.954], [6.324, 6.992, 7.41], [8.113, 4.629, 9.718], [0.705, 1.464, 11.994], [6.371, 1.542, 8.205], [6.106, 6.777, 5.805], [7.799, 10.749, 15.838], [8.414, 3.063, 7.483], [5.112, 5.533, 5.402], [2.18, 0.907, 11.484], [1.471, 6.856, 5.862], [6.811, 8.659, 9.205], [9.009, 3.593, 13.472], [4.819, 0.511, 5.061], [2.324, 4.886, 12.023], [8.879, 8.308, 6.742], [4.863, 4.688, 16.198], [3.632, 4.993, 7.448], [3.628, 3.132, 5.415], [4.515, 4.03, 11.131], [6.273, 3.532, 13.793], [8.378, 0.966, 11.156], [6.635, 8.184, 15.627], [1.202, 9.896, 5.808], [1.726, 8.403, 5.328], [7.456, 5.829, 10.602], [1.096, 9.805, 7.412], [4.09, 7.516, 8.491], [7.354, 10.024, 5.329], [7.325, 5.024, 12.001], [9.841, 0.605, 11.836], [0.861, 2.781, 9.591], [10.402, 6.494, 5.595], [3.361, 9.793, 23.315], [8.618, 9.788, 23.327], [4.508, 1.04, 23.749], [2.578, 9.804, 19.709], [0.269, 6.28, 18.22], [-0.419, 2.788, 21.93], [0.35, 0.612, 16.295], [4.833, 6.292, 21.93], [4.504, 4.543, 23.744], [2.808, 5.71, 17.628], [3.357, 6.29, 23.314], [7.364, 2.788, 21.744], [2.118, 10.052, 16.285], [0.699, 1.04, 22.212], [6.121, 4.547, 20.071], [-0.179, 8.242, 18.254], [1.558, 7.977, 16.675], [7.359, 6.293, 19.66], [-0.416, 9.79, 21.932], [7.359, 6.292, 21.743], [3.491, 1.013, 19.863], [8.933, 2.417, 18.139], [6.3, 3.046, 17.962], [0.693, 8.039, 22.208], [4.849, 4.484, 18.275], [2.454, 2.783, 19.654], [6.114, 8.12, 20.022], [2.067, 1.045, 23.688], [0.004, 1.172, 18.276], [-0.739, 8.034, 23.742], [1.92, 6.102, 19.558], [4.503, 8.04, 23.746], [3.477, 7.91, 19.404], [6.706, 1.021, 19.95], [7.322, 1.04, 23.706], [4.9, 8.168, 18.083], [3.358, 2.79, 23.317], [3.826, 9.854, 17.665], [2.106, 6.287, 21.726], [1.187, 2.828, 18.063], [0.695, 4.538, 22.21], [2.112, 9.801, 21.727], [0.95, 4.477, 20.154], [4.839, 9.793, 21.935], [7.474, 2.93, 19.501], [3.765, 2.857, 17.968], [2.064, 4.541, 23.683], [8.615, 2.786, 23.327], [-0.422, 6.287, 21.927], [0.909, 1.148, 20.107], [7.318, 8.041, 23.7], [5.949, 4.541, 22.226], [-0.74, 4.537, 23.745], [0.875, 1.781, 13.548], [2.111, 2.788, 21.726], [2.136, 5.785, 15.106], [2.064, 8.042, 23.678], [1.231, 9.884, 18.241], [7.538, 9.687, 19.671], [9.263, 10.194, 18.944], [8.613, 6.286, 23.326], [8.521, 4.753, 19.292], [7.317, 4.539, 23.7], [7.367, 9.798, 21.744], [6.288, 6.045, 15.736], [-0.735, 1.037, 23.747], [0.97, 8.033, 20.072], [5.953, 1.041, 22.23], [6.6, 9.51, 17.787], [4.838, 2.79, 21.936], [5.948, 8.041, 22.227], [3.05, 1.329, 15.966], [8.383, 7.22, 10.666], [4.679, 8.654, 14.073], [1.887, 9.504, 9.873], [9.669, 4.55, 17.386], [7.559, 2.069, 12.003], [3.462, 4.636, 19.79], [9.39, 1.742, 14.942], [4.075, 7.478, 16.257], [8.996, 8.513, 16.762], [0.785, 4.405, 13.559], [2.482, 3.543, 16.253], [9.706, 9.295, 9.408], [4.444, 4.709, 13.225], [2.654, 9.5, 14.488], [0.242, 3.576, 15.686], [8.037, 5.279, 16.118], [8.64, 7.787, 19.432], [5.255, 1.127, 16.888], [3.46, 1.136, 13.66], [6.032, 6.372, 17.978]]}, "notes_on_the_results": {"known_limit": "Where our DFT code holds a lanthanide's 4f shell in the core, it uses pslibrary's PAW files with an added f projector. That projector was set by agreement with VASP, so a repeat in VASP isn't wholly independent. "}, "run_times": ["melt and quench of 2 cells with the learned potential PET-MAD, 64 runs (164 atoms): 3,372 to 6,911 s each on 4 vCPUs (AMD EPYC).", "r²SCAN relaxation in our DFT code, 128 runs (164 atoms): 130 to 1,704 s each on 16 vCPUs (AMD EPYC, Intel Xeon).", "HSE06 single point in our DFT code, 4 runs (164 atoms): 450 to 790 s each on 16 vCPUs (AMD EPYC)."]}